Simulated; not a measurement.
{"formula": "LuPtGe", "space_group": "Pnma", "property": "electric field gradients and quadrupole couplings", "method": {"name": "r²SCAN", "program": "dft", "known_error": "These runs use's own PAW data, which differ from the ground state's."}, "notes": ["The gradients are for atoms at rest. Vzz is the tensor's principal value of largest size. A coupling is the size of eQVzz/h, for the isotope's tabulated quadrupole moment Q (Stone, IAEA, INDC(NDS)-0833, 2021).", "Spin–orbit coupling is left out, which can move the gradients at and beside Lu and Pt. In our tests it moved some heavy elements' by next to nothing, and Bi's in Bi₂Se₃ by over half.", "We haven't compared a gradient at Pt with measurement, so the known error doesn't cover it."], "caution": "Some of these results are doubtful; see the notes after them.", "structure": {"cell": {"a": 6.866, "b": 4.295, "c": 7.526}, "sites": [["Lu", "4c", 0.0027, 0.25, 0.2033], ["Pt", "4c", 0.2946, 0.25, 0.9164], ["Ge", "4c", 0.1907, 0.25, 0.5908]], "relaxed_in": "r²SCAN", "starting_structure": "a calculated one from the Materials Project"}, "values": {"sites": {"Lu": {"Vzz_1e21_V_per_m2": 1.53, "asymmetry": 0.32, "isotope": "175Lu", "quadrupole_coupling_size_MHz": 129, "highest_NQR_line_MHz": 27.4}, "Pt": {"Vzz_1e21_V_per_m2": 14.9, "asymmetry": 0.12, "Vzz_axis": "towards a neighbouring Ge"}, "Ge": {"Vzz_1e21_V_per_m2": 6.88, "asymmetry": 0.2, "isotope": "73Ge", "quadrupole_coupling_size_MHz": 32.6, "highest_NQR_line_MHz": 5.42}}}, "ground_state": {"method": "r²SCAN", "program": "dft", "energy_above_hull_meV_per_atom": 0, "magnetic_order": "none"}, "notes_on_the_results": {"notes": ["Among the atoms of Pt, Vzz lies along 2 different directions.", "By Löwdin's projections in the DFT code, Pt's d orbitals hold 8.94 electrons, and dxy + dx²−y² − (dxz + dyz)/2 − dz² is −0.05, with z along the axis of Vzz. These counts move charge from anions to cations, so they compare only between sites with like neighbours, and to about 0.03 electron. A positive imbalance makes Vzz more positive, but uneven p orbitals, which aren't counted, often outweigh it.", "The gradient at Pt is what is left of large parts that cancel.", "At Lu and Ge, a coarser mesh of k-points may change the gradient by up to a quarter, or by 0.04 × 10²¹ V/m² where it is small."]}, "run_times": {"this_property": ["r²SCAN single point with electric field gradients (12 atoms, 840 k-points): 89 s on 4 vCPUs (Intel Xeon).", "r²SCAN single point with electric field gradients on a coarser k-mesh as a check (12 atoms, 400 k-points): 45 s on 4 vCPUs (Intel Xeon).", "r²SCAN single point (12 atoms, 400 k-points): 22 s on 16 vCPUs (AMD EPYC).", "Together these used 15 vCPU-minutes."]}}